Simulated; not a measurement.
{"formula": "RuTeSe", "space_group": "P2_13", "property": "spin–orbit splittings at the band edges", "method": {"name": "r²SCAN with spin–orbit coupling", "program": "dft", "known_error": "In our tests on 11 semiconductors with no atom heavier than tellurium, r²SCAN's split-off energies were typically 5% under the measured ones (in Carrier and Wei, arXiv:cond-mat/0403409), while its gaps are usually too narrow, and its spin splittings have had only one test against measurement (Sakano et al., arXiv:1205.3005)."}, "notes": ["The bands, and so the gap, were made self-consistent with spin–orbit coupling, with no atom moved.", "Coordinates of k are in the reciprocal axes of the conventional cell."], "caution": "Some of these results are doubtful; see the notes after them.", "structure": {"cell": {"a": 6.215}, "sites": [["Ru", "4a", 0.0057, 0.0057, 0.0057], ["Te", "4a", 0.376, 0.376, 0.376], ["Se", "4a", 0.6217, 0.6217, 0.6217]], "relaxed_in": "r²SCAN", "starting_structure": "a calculated one from the Materials Project"}, "values": {"r²SCAN_gap_without_the_coupling_eV": 0.56, "r²SCAN_gap_with_the_coupling_eV": 0.53, "valence_top_at": "near k = (0.42, 0, 0)", "conduction_bottom_at": "Γ", "valence_spin_splitting_meV": 37, "valence_spin_splitting_coefficient_α_eV_Å": 0.34, "conduction_spin_splitting_meV": 0, "conduction_spin_splitting_coefficient_α_eV_Å": 0.07}, "ground_state": {"method": "r²SCAN", "program": "dft", "energy_above_hull_meV_per_atom": 16, "magnetic_order": "none"}, "notes_on_the_results": {"notes": ["r²SCAN's gap with the coupling, 0.53 eV, is well under HSE06's with spin–orbit coupling, 1.12, which can make the spin splittings many times too large.", "Without the coupling, neither edge is a threefold level that lies clear of the other bands, so no split-off energy is given.", "Spins at the valence edge: the band's two branches lie 37 meV apart. The edge lies 0.084 Å⁻¹ from X, where time reversal makes them meet, and 15 meV higher than the band there. Near X they part by 2αk, with a linear coefficient α of 0.34 eV Å along [1 0 0] and next to nothing across it. The spins keep mostly to one axis, along [1 0 0]. Their component along it makes up 100% of their squared length, with each direction of k weighted by its splitting squared. The points that are equivalent to it, or nearly, have other axes, and over them all the share is 33%. Rashba's pattern makes up 0% of the spins' squared length, with the same weights.", "Spins at the conduction edge: the band's two branches lie within 1 meV of each other. Near Γ they part by 2αk, with a linear coefficient α of 0.07 eV Å in every direction. The spins point towards the point or away from it, in a radial pattern. Their component along any one axis makes up at most 33% of their squared length, with each direction of k weighted by its splitting squared. Rashba's pattern makes up 0% of the spins' squared length, with the same weights.", "The remaining notes are on the crystal's structure and ground state.", "Without spin–orbit coupling, a narrow gap in r²SCAN of a compound of Sb, Te, Hg or Tl can be too wide as well as too narrow."]}, "run_times": {"this_property": ["r²SCAN+SOC single point with band energies (12 atoms, 54 k-points, with a search for the band edges over many further k-points): 69 s on 16 vCPUs (AMD EPYC)."]}}